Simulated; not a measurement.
{"formula": "Yb2Be2NiSi2O10", "space_group": "P2_1/c", "property": "electric field gradients and quadrupole couplings", "method": {"name": "r²SCAN+U (U = 2.4 eV on Ni)", "program": "our DFT code", "known_error": "In our tests on 74 crystals, none a known magnet or with a U, 83 quadrupole couplings lay typically 10% from the measured ones, but small ones can be far off, and in four salts with nearly degenerate d orbitals Fe's Mössbauer splittings were mostly 1.6 to 3 times too large."}, "notes": ["The gradients are for atoms at rest. Vzz is the tensor's principal value of largest size. A coupling is the size of eQVzz/h, for the isotope's tabulated quadrupole moment Q (Stone, IAEA, INDC(NDS)-0833, 2021). A site's number counts its element's sites in the structure's order.", "Spin–orbit coupling is left out, which can move the gradients at and beside Yb. In our tests it moved some heavy elements' by next to nothing, and Bi's in Bi₂Se₃ by over half.", "The gradient at Ni is less sure than the known error says. In our repeats of gradients over 0.3 × 10²¹ V/m² that passed our other checks, our DFT code's and VASP's sizes differed by over a quarter at 17 of 48 sites of Ni and 12 of 44 of Ir, against 4% of all others.", "The gradients are those of the magnetic state, whose order, uneven filling of the orbitals or slight distortion can give a site a gradient or an asymmetry that the structure's symmetry forbids. Where it makes a site's atoms differ, the largest is given. An NQR line leaves out the hyperfine field of that order, which would split it.", "The remaining notes are on the crystal's structure and ground state.", "r²SCAN binds trivalent Yb too weakly, by about 0.6 eV for each Yb atom beyond its usual error, and divalent YbCl₂ by 0.4, in our tests against measurement. It also puts Yb's filled 4f levels too high, which narrows the gap of a compound of divalent Yb or closes it.", "Beside the open 4f shell of trivalent Ce, Eu or Yb, the gap in r²SCAN+U usually opens at the 4f levels, and was 4 to 8 times too narrow in our tests on five oxides.", "r²SCAN+U can choose the wrong magnetic order, or give one to a crystal that really has none."], "caution": "Some of these results are doubtful; see the notes after them.", "structure": {"cell": {"a": 4.677, "b": 7.387, "c": 9.866, "beta": 89.9}, "sites": [["Yb", "4e", -0.0005, 0.1062, 0.3271], ["Be", "4e", 0.4589, 0.0863, 0.8363], ["Ni", "2a", 0, 0, 0], ["Si", "4e", 0.5159, 0.2185, 0.577], ["O", "4e", 0.2055, 0.5895, 0.669], ["O", "4e", 0.2424, 0.5796, 0.9741], ["O", "4e", 0.3096, 0.2095, 0.9545], ["O", "4e", 0.3016, 0.6096, 0.3616], ["O", "4e", 0.3023, 0.1542, 0.698]], "relaxed_in": "r²SCAN+U (U = 2.4 eV on Ni)", "starting_structure": "a calculated one from the Materials Project"}, "values": {"sites": {"Yb": {"Vzz_1e21_V_per_m2": null}, "Be": {"Vzz_1e21_V_per_m2": -0.36, "asymmetry": 0.17, "isotope": "9Be", "quadrupole_coupling_size_MHz": 0.467, "highest_NQR_line_MHz": 0.234}, "Ni": {"Vzz_1e21_V_per_m2": -7.69, "asymmetry": 0.35, "isotope": "61Ni", "quadrupole_coupling_size_MHz": 30.1, "highest_NQR_line_MHz": 15.4}, "Si": {"Vzz_1e21_V_per_m2": -2.37, "asymmetry": 0.45}, "O1": {"Vzz_1e21_V_per_m2": 2.47, "asymmetry": 0.55, "Vzz_axis": "at 62° to its shortest bond (to Be)", "isotope": "17O", "quadrupole_coupling_size_MHz": 1.53, "highest_NQR_line_MHz": 0.436}, "O2": {"Vzz_1e21_V_per_m2": -5.22, "asymmetry": 0.7, "Vzz_axis": "at 85° to its shortest bond (to Si)", "isotope": "17O", "quadrupole_coupling_size_MHz": 3.23, "highest_NQR_line_MHz": 0.898}, "O3": {"Vzz_1e21_V_per_m2": 4.09, "asymmetry": 0.58, "Vzz_axis": "towards a neighbouring Si", "isotope": "17O", "quadrupole_coupling_size_MHz": 2.53, "highest_NQR_line_MHz": 0.717}, "O4": {"Vzz_1e21_V_per_m2": 3.5, "asymmetry": 0.56, "Vzz_axis": "towards a neighbouring Si", "isotope": "17O", "quadrupole_coupling_size_MHz": 2.16, "highest_NQR_line_MHz": 0.615}, "O5": {"Vzz_1e21_V_per_m2": 3.76, "asymmetry": 0.3, "Vzz_axis": "towards a neighbouring Si", "isotope": "17O", "quadrupole_coupling_size_MHz": 2.33, "highest_NQR_line_MHz": 0.686}}}, "ground_state": {"method": "r²SCAN+U", "program": "our DFT code", "energy_above_hull_meV_per_atom": 0, "magnetic_order": "ferrimagnetic"}, "notes_on_the_results": {"notes": ["In 10²¹ V/m², Vzz comes out as +14.9 (asymmetry 0.87) at Yb. That isn't given as a value, since the f shell may be partly filled, and this calculation can't be relied on for which of its orbitals are filled.", "By Löwdin's projections, O2's p orbital along the axis of Vzz holds 1.77 electrons, and the two across it 1.67 each on average; O3's p orbital along the axis of Vzz holds 1.63 electrons, and the two across it 1.74 each on average; O5's p orbital along the axis of Vzz holds 1.62 electrons, and the two across it 1.74 each on average. These counts move charge from anions to cations, so they compare only between sites with like neighbours, and to about 0.03 electron. In our tests an imbalance of under 0.2 electron followed the gradient poorly.", "Where the asymmetry is near 1, Vzz's sign and axis say little.", "The remaining notes are on the crystal's structure and ground state.", "The electrons with a U may settle in several states, and this is the lowest that a search found in this cell.", "The ground state's band edges weren't searched for again with spin–orbit coupling, so its gap with that may be too wide."]}, "run_times": {"this_property": ["Our DFT code, r²SCAN+U single point with electric field gradients (34 atoms, 120 k-points, spin-polarised): 15 min on 16 vCPUs (AMD EPYC).", "Our DFT code, r²SCAN+U single point (34 atoms, 120 k-points, spin-polarised): 3.4 min on 32 vCPUs (AMD EPYC).", "Together these used 5.8 vCPU-hours."]}}